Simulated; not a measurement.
{"series": "The Rh vacancy on RhAl (CsCl type)", "what_changes": "the face", "about": "These values are gathered from the members' own records, and the series may have further members that aren't given here. A pair of members is compared in the methods that have both. The methods disagree on it if two put it in opposite orders, each by more than any stated margin, and it's otherwise too close to tell if one is within that margin. Signs are counted likewise. A percentage is null where the mean size is within the margin. Agreement between methods doesn't show that they're right.", "quantities": [{"quantity": "its migration barrier in the easiest direction, in eV", "methods_and_checks": ["Plane-wave DFT, on the structures of each member's meta-GGA, which began from a learned potential's search. PBEsol and RPBE are single points. A migration barrier is the highest saddle of the lowest route found on which the defect advances without end, over the lowest form that has the same atoms, which needn't lie on that route. The faces are bare and relaxed, and are ideal cuts unless a note says otherwise. A plane's energy here is the mean of an ideal cut's two sides, so a single face of another plane can be lower. This method missed its lab check. The main method differed from 11 measured barriers of a metal's own adatom, on faces of Al, Cu, Ir, Rh and W, by 22% on average (9 too high), and gave no value for 1 more. Our limit for passing is 20%. Vacancies, formation energies and compounds' faces are unchecked."], "members": [{"member": "(100)"}, {"member": "(110)", "note": "Its cell has 80 sites.", "r²SCAN": 2.18, "PBEsol": 2.17, "RPBE": 1.93}, {"member": "(111)", "note": "Its cell has 99 sites. In r²SCAN the Al adatom on (111) forms for under 0.15 eV, so in equilibrium this face wouldn't stay as it was cut.", "r²SCAN": 2.44, "PBEsol": 2.54, "RPBE": 2.15}, {"member": "(210)", "note": "Its cell has 84 sites.", "r²SCAN": 2.05, "PBEsol": 1.94, "RPBE": 1.73}, {"member": "(211)", "note": "Its cell has 64 sites. In r²SCAN the Al adatom on (211) forms for under 0.15 eV, so in equilibrium this face wouldn't stay as it was cut. In r²SCAN the Rh vacancy on (211) forms for under 0.15 eV, so in equilibrium this face wouldn't stay as it was cut.", "r²SCAN": 2.45, "PBEsol": 2.5, "RPBE": 2.16}]}, {"quantity": "its activation energy in the easiest direction, with its effective formation from the bulk at the exact composition, in eV", "methods_and_checks": ["Plane-wave DFT, on the structures of each member's meta-GGA, which began from a learned potential's search. PBEsol and RPBE are single points. A migration barrier is the highest saddle of the lowest route found on which the defect advances without end, over the lowest form that has the same atoms, which needn't lie on that route. The faces are bare and relaxed, and are ideal cuts unless a note says otherwise. A plane's energy here is the mean of an ideal cut's two sides, so a single face of another plane can be lower. This method missed its lab check. The main method differed from 11 measured barriers of a metal's own adatom, on faces of Al, Cu, Ir, Rh and W, by 22% on average (9 too high), and gave no value for 1 more. Our limit for passing is 20%. Vacancies, formation energies and compounds' faces are unchecked."], "members": [{"member": "(110)", "note": "Its cell has 80 sites.", "r²SCAN": 3.16, "PBEsol": 3.16, "RPBE": 2.86}, {"member": "(111)", "note": "Its cell has 99 sites. In r²SCAN the Al adatom on (111) forms for under 0.15 eV, so in equilibrium this face wouldn't stay as it was cut.", "r²SCAN": 2.91, "PBEsol": 3.17, "RPBE": 2.71}, {"member": "(210)", "note": "Its cell has 84 sites.", "r²SCAN": 2.98, "PBEsol": 2.87, "RPBE": 2.59}], "agreement": {"margin": 0.05, "all methods": {"on_each_member's_sign": {"agree": 3, "disagree": 0}, "on_each_pair's_order": {"agree": 1, "disagree": 1, "too_close_to_tell": 1}}, "PBEsol against r²SCAN": {"on_each_member's_sign": {"agree": 3, "disagree": 0}, "on_each_pair's_order": {"agree": 1, "disagree": 1, "too_close_to_tell": 1}, "mean_difference": 0.05, "mean_absolute_difference_as_percent_of_the_mean_size": 4.1, "mean_absolute_difference_in_changes_between_members_as_percent_of_their_mean_size": 148.0}, "RPBE against r²SCAN": {"on_each_member's_sign": {"agree": 3, "disagree": 0}, "on_each_pair's_order": {"agree": 2, "disagree": 1}, "mean_difference": -0.297, "mean_absolute_difference_as_percent_of_the_mean_size": 9.8, "mean_absolute_difference_in_changes_between_members_as_percent_of_their_mean_size": 76.0}}}]}